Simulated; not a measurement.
{"formula": "SrAu2F8", "space_group": "I422", "property": "Seebeck coefficient against doping and temperature", "of": {"carriers": "holes"}, "method": {"name": "Boltzmann equation at a constant relaxation time, on r²SCAN's bands with spin–orbit coupling", "program": "The DFT code and BoltzTraP2 26.3.1", "known_error": "In our only tests with gaps over 1 eV in r²SCAN, on three oxides and TiCoSb, whose gaps reach 2.2 eV, it fell short of all 14 measured coefficients, typically by a third."}, "notes": ["BoltzTraP2 interpolated the bands from 58 k-points that symmetry leaves distinct, and misses further points near the edges by about 1 meV.", "Each mass is that of one parabolic band with as many holes and the same conductivity or Seebeck coefficient.", "The values without an axis are for grains of all orientations side by side.", "While one sign of carrier conducts, the coefficient depends on how the relaxation time changes with energy, and not on its length. The second set of values has scattering in proportion to the density of states, which in doped crystals missed measurements by more, nearly always falling short, and sometimes had the wrong sign.", "Doping only moves the Fermi level in the static crystal's bands, which is crude at 10²¹ per cm³. Phonon drag and polarons are left out, and whether the crystal can be so doped or so heated isn't calculated.", "The remaining notes are on the crystal's structure and ground state.", "In our tests on compounds of Rh, Ir, Pd, Pt or Au with oxygen or a halogen, the gap in r²SCAN was typically 30 to 50% narrower than HSE06's, which may itself be too wide."], "caution": "Some of these results are doubtful; see the notes after them.", "values": {"net_doping_per_cm3": [1e+18, 1e+19, 1e+20, 1e+21], "seebeck_coefficient_microvolt_per_K": {"300 K": [800, 601, 404, 215], "600 K": [852, 654, 455, 256], "900 K": [864, 665, 467, 266]}, "seebeck_coefficient_with_scattering_by_density_of_states_microvolt_per_K": {"300 K": [726, 528, 333, 165], "600 K": [830, 632, 434, 240], "900 K": [854, 656, 457, 258]}, "seebeck_coefficient_by_axis_microvolt_per_K": {"a": {"300 K": [811, 612, 415, 225], "600 K": [858, 660, 461, 262], "900 K": [868, 669, 470, 269]}, "c": {"300 K": [747, 549, 351, 156], "600 K": [804, 605, 407, 208], "900 K": [828, 630, 431, 231]}}, "conductivity_over_relaxation_time_1e18_per_ohm_m_s": {"300 K": [0.0045, 0.045, 0.44, 4.1], "600 K": [0.0034, 0.034, 0.34, 3.2], "900 K": [0.0027, 0.027, 0.27, 2.6]}, "conductivity_over_relaxation_time_by_axis_1e18_per_ohm_m_s": {"a": {"300 K": [0.0055, 0.055, 0.55, 5.2], "600 K": [0.0045, 0.045, 0.45, 4.4], "900 K": [0.0036, 0.036, 0.36, 3.5]}, "c": {"300 K": [0.0023, 0.023, 0.23, 1.9], "600 K": [0.0012, 0.011, 0.11, 1.0], "900 K": [0.00075, 0.0075, 0.074, 0.69]}}, "fermi_level_below_the_valence_band_top_eV": {"300 K": [-0.17, -0.11, -0.05, 0.01], "600 K": [-0.41, -0.29, -0.17, -0.05], "900 K": [-0.66, -0.48, -0.3, -0.11]}, "conductivity_mass_in_electron_masses": {"300 K": [6.3, 6.3, 6.4, 6.8], "600 K": [8.4, 8.4, 8.4, 8.7], "900 K": [11, 11, 11, 11]}, "seebeck_mass_in_electron_masses": {"300 K": [11, 11, 11, 11], "600 K": [8.0, 8.0, 8.0, 7.7], "900 K": [5.9, 5.9, 5.8, 5.6]}, "highest_power_factor_over_relaxation_time_1e10_W_per_m_K2_s": {"300 K": 19, "600 K": 21, "900 K": 18}, "doping_at_that_power_factor_per_cm3": {"300 K": 1e+21, "600 K": 1e+21, "900 K": 1e+21}, "seebeck_coefficient_at_that_power_factor_microvolt_per_K": {"300 K": 215, "600 K": 256, "900 K": 266}, "gap_of_these_bands_eV": 2.65}, "structure": {"cell": {"a": 5.729, "c": 11.086}, "sites": [["Sr", "2a", 0, 0, 0], ["Au", "4d", 0, 0.5, 0.25], ["F", "16k", 0.164, 0.3244, 0.8726]], "relaxed_in": "r²SCAN", "starting_structure": "a calculated one, made by putting other elements into a structure from the Materials Project or the Crystallography Open Database and relaxing it with the learned potential PET-OMat"}, "ground_state": {"method": "r²SCAN", "program": "dft", "energy_above_hull_meV_per_atom": 7, "magnetic_order": "none"}, "notes_on_the_results": {"notes": ["The holes are so heavy that they may hop rather than move in bands, which the calculation assumes.", "The bands have a gap of 2.65 eV, against a gap of 2.74 eV without spin–orbit coupling.", "Within 0.3 eV of their top, the valence bands have maxima at the zone-boundary point k = (0, 0, 1) (one valley), at the zone-boundary point k = (0.5, 0.5, 0) (2 valleys, 0.01 eV lower), at Γ (one valley, 0.03 eV lower), at a point near k = (0, 0, 0.42) (2 valleys, in one spin–orbit branch, 0.06 eV lower) and further off at other points. Here k is in the reciprocal axes of the conventional cell. Valleys with a barrier of under 15 meV between them count as one. Where the coupling parts the spins, a valley that is named for a point may lie beside it.", "The highest power factor is sought among the dopings of 10¹⁷ to 10²¹ per cm³ that give the coefficient the carriers' own sign, and leave the Fermi level within 0.5 eV of the gap. At 300, 600 and 900 K it is still rising at one of those limits.", "The remaining notes are on the crystal's structure and ground state.", "The crystal lies 7 meV per atom above another structure of this formula, one built by analogy with a form of BaAu₂F₈, in space group I-4."]}, "run_times": {"this_property": ["r²SCAN+SOC single point with band energies, 2 runs (11 atoms, 75 k-points): 13 s (bands at 27 k-points) and 17 s (bands at 59 k-points) on 16 vCPUs (AMD EPYC).", "BoltzTraP2, band interpolation and Boltzmann transport (11 atoms, 16 bands, 58 irreducible k-points): 6 s on 4 vCPUs (AMD EPYC).", "BoltzTraP2, band interpolation and search for valleys (11 atoms, 16 bands, 58 irreducible k-points): 2 s on 4 vCPUs (AMD EPYC).", "Together these used 8.5 vCPU-minutes."]}}